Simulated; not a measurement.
{"formula": "Ag2PdBr2Cl2", "space_group": "Cmce", "property": "refractive index and optical absorption", "method": {"name": "r²SCAN+rVV10 by independent particles, moved to HSE06's gap, without excitons, local fields, phonons or spin–orbit coupling", "program": "dft", "known_error": "In our tests on 54 crystals with direct gaps over 1.2 eV, it missed the refractive index measured below the gap by 3% on average, while Abbe numbers were about a quarter too high, and absorption near the edge was often only half the measured."}, "notes": ["The onsets share the error of HSE06's gap. We have no test on such crystals, and in our tests on nine compounds of Pd, Pt or Ir without moments, none an oxide, fluoride or chloride, HSE06 missed the measured gap by 0.3 eV on average, either way.", "Coordinates of k are in the reciprocal axes of the conventional cell.", "The remaining notes are on the crystal's structure and ground state.", "r²SCAN+rVV10 puts Cu's and Ag's filled d levels too high, so such a compound's gap is typically 1 to 2 eV too narrow, and can close."], "caution": "Some of these results are doubtful; see the notes after them.", "values": {"refractive_index_at_long_wavelengths": 2.23, "electronic_permittivity": 4.95, "refractive_index_at_589_nm": 2.46, "refractive_index_at_589_nm_by_polarisation": {"along a": 2.54, "along b": 2.4, "along c": 2.44}, "birefringence_at_long_wavelengths": 0.08, "birefringence_at_589_nm": 0.134, "abbe_number": null, "onset_of_direct_absorption_at_1_per_μm_eV": 2.2, "onset_above_band_gap_eV": 0.22, "onset_of_direct_absorption_at_10_per_μm_eV": 3.04, "direct_absorption_at_589_nm_per_μm": 0.17, "efficiency_of_an_ideal_solar_cell_0.5_μm_thick_by_direct_absorption_percent": 16.8}, "structure": {"cell": {"a": 10.129, "b": 8.194, "c": 8.259}, "sites": [["Ag", "8e", 0.25, 0.2302, 0.25], ["Pd", "4a", 0, 0, 0], ["Br", "8d", 0.2422, 0, 0], ["Cl", "8f", 0, 0.193, 0.7951]], "relaxed_in": "r²SCAN+rVV10", "starting_structure": "a calculated one, made by putting other elements into a structure from the Materials Project or the Crystallography Open Database and relaxing it with the learned potential PET-OMat"}, "ground_state": {"method": "r²SCAN+rVV10", "program": "dft", "energy_above_hull_meV_per_atom": 18, "magnetic_order": "none"}, "notes_on_the_results": {"notes": ["Every transition is moved up by 1.07 eV, which makes the least direct gap 2.05 eV, as in HSE06. The band gap in HSE06 is 1.98 eV, and without phonons nothing is absorbed between the two.", "The transition across r²SCAN+rVV10's least direct gap, at the zone-boundary point k = (1, 0, 0), is forbidden or nearly so: its Kane energy 2|p|²/m is under 0.01 eV. No transition at that point up to 3.0 eV higher has a mean Kane energy of 1 eV.", "Some polarisation reaches 1 per μm at 2.13 eV, and at 2.28 eV all of them do, a spread of 0.14 eV. By axis, it is first reached at 2.13 eV along a, 2.27 eV along b and 2.28 eV along c.", "Up to 9 eV, the mean ε₂, smoothed by 0.1 eV, has peaks of 5.8 at 3.2 eV, 2.8 at 4.3 eV, 4.6 at 5.4 eV and 5.4 at 6.4 eV.", "Light of 589 nm lies above the direct gap, so the index there is the real part of a complex one, which we haven't tested and which can change fast with the wavelength. The mean index rises by 0.1460 from 656 to 486 nm, for an Abbe number of 10.0, which doesn't count, since the crystal absorbs at or near those wavelengths.", "Sunlight (AM1.5G) offers 15.0 mA/cm² above the band gap of 1.98 eV, of which a film 500 nm thick on a mirror, with no reflection at its front, absorbs 10.9 by direct transitions. With only the radiative loss of a perfect absorber with that gap, a film's efficiency would be 16.8%. That is as uncertain as the absorption near the edge.", "The shift exceeds the gap that it corrects, so the strength of the absorption near the edge is uncertain."]}, "run_times": {"this_property": ["HSE06 single point with band energies (14 atoms, 48 k-points, bands at 8 k-points): 59 s on 16 vCPUs (Intel Xeon).", "r²SCAN+rVV10 single point with independent-particle optics (14 atoms, 108 k-points, 157 bands, k·p interpolation between the k-points): 3.0 min on 4 vCPUs (Intel Xeon).", "r²SCAN+rVV10 single point with independent-particle optics (14 atoms, 108 k-points, 1 k-point for the optics, 32 empty bands): 52 s on 4 vCPUs (Intel Xeon).", "Together these used 31 vCPU-minutes."]}}